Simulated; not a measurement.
{"formula": "CoP2", "space_group": "P2_1/c", "property": "an insulator's band gap by Slater's half-occupation idea, a semilocal stand-in for GW", "method": {"name": "the DFT-1/2 method, starting from the crystal as relaxed in r²SCAN", "program": "VASP 6.6.1; Quantum ESPRESSO 7.5 for the free atoms' tabulated potentials", "run_in": "PBEsol-1/2", "in_general": "Ferreira, Marques and Teles's method (2008) adds to PBEsol the change in an atom's potential on losing half an electron, cut off to give the widest gap. It is self-consistent, without spin–orbit coupling. Against Tran and Blaha's measured gaps (2017), ours average 0.3 eV too wide for 32 semiconductors (at worst 1.0), and too narrow for five wide-gap oxides (0.5), seven wide-gap halides (1.0), and copper(I) oxide and halides (0.9). Quantum ESPRESSO's atomic code gives that change in the potential, and VASP the levels. Our own scripts trim the change, add it to the PAW data, choose the shells and radii, and find the band edges.", "caveats": ["Its base functional and its rule for d shells were kept here partly because the alternatives overshot measured gaps further, and this crystal may have been among those compared."]}, "caution": "Some of these results are doubtful; see the notes after them.", "structure": {"cell": {"a": 5.519, "b": 5.523, "c": 5.586, "beta": 114.34}, "sites": [["Co", "4e", 0.2279, 0.0019, 0.2123], ["P", "4e", 0.1607, 0.1279, 0.8187], ["P", "4e", 0.3424, 0.6262, 0.1327]], "relaxed_in": "r²SCAN", "starting_structure": "a measured one from the Crystallography Open Database"}, "values": {"band_gap_in_PBEsol-1/2_in_eV": 0.73, "excess_of_the_least_direct_gap_over_the_band_gap_in_PBEsol-1/2_in_eV": 0.01}, "notes_on_the_results": {"notes": ["Band gap in PBEsol-1/2, by VASP, on the structure that r²SCAN gave: 0.73 eV, indirect, from the zone-boundary point k = (0.5, 0, 0) to a point near k = (0.2, 0.37, 0.21). The least direct gap is 0.74 eV, at the zone-boundary point k = (0.5, 0, 0). Here k is in the reciprocal axes of the conventional cell.", "In plain PBEsol, the valence top's projection on the atoms' orbitals is 40% Co d, 39% P p and 11% Co p. Half an electron was taken from Co 3d. A quarter of an electron was taken from P 3p, since its atoms are bonded to corrected atoms and share the hole with them.", "The radii were scanned on a coarser k-mesh, where plain PBEsol gives a gap of 0.48 eV. With Co 3d's potential cut off at 1.81, 2.12 and 2.48 Å, the gap is 0.65, 0.74 and 0.63 eV, against 0.55 without it, so 2.11 Å was taken, at the peak of a curve through those. With P 3p's potential cut off at 1.59, 1.86 and 2.17 Å, the gap is 0.72, 0.74 and 0.71 eV, against 0.66 without it, so 1.83 Å was taken, at the peak of a curve through those.", "With the correction, the projection is 41% Co d, 37% P p and 12% Co p at the valence top, and 75% Co d and 18% P p at the conduction bottom. Both edges have much Co d in them. The correction lowers all of a shell's orbitals alike, so the method is unreliable for such a gap.", "Band gap in r²SCAN itself, by our DFT code in the ground state: 0.56 eV, indirect, from the zone-boundary point k = (0.5, 0, 0) to a point near k = (0.04, 0, 0.22)."], "on_the_method": {"caveats": ["With the correction, the projection is 41% Co d, 37% P p and 12% Co p at the valence top, and 75% Co d and 18% P p at the conduction bottom. Both edges have much Co d in them. The correction lowers all of a shell's orbitals alike, so the method is unreliable for such a gap."]}}, "run_times": {"this_calculation": ["VASP, PBEsol-1/2 ground state and band-edge search, with the coarser runs that choose the correction (12 atoms, 128 k-points): 6.6 min on 16 vCPUs (AMD EPYC)."]}}